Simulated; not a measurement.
{"formula": "TiAgB", "space_group": "R-3m", "property": "electric field gradients and quadrupole couplings", "method": {"name": "r²SCAN", "program": "dft", "known_error": "In our tests on 74 crystals, 83 quadrupole couplings of various elements lay typically 10% from the measured ones, and within 25% four times in five, though small ones can be far off."}, "notes": ["The gradients are for atoms at rest. Vzz is the tensor's principal value of largest size. A coupling is the size of eQVzz/h, for the isotope's tabulated quadrupole moment Q (Stone, IAEA, INDC(NDS)-0833, 2021)."], "caution": "Some of these results are doubtful; see the notes after them.", "structure": {"cell": {"a": 3.005, "c": 30.271}, "sites": [["Ti", "6c", 0, 0, 0.0513], ["Ag", "6c", 0, 0, 0.2059], ["B", "6c", 0, 0, 0.3337]], "relaxed_in": "r²SCAN", "starting_structure": "a calculated one from the Alexandria database"}, "values": {"sites": {"Ti": {"Vzz_1e21_V_per_m2": 2.67, "asymmetry": 0.0, "isotope": "49Ti", "quadrupole_coupling_size_MHz": 15.9, "highest_NQR_line_MHz": 3.41}, "Ag": {"Vzz_1e21_V_per_m2": -0.06, "asymmetry": 0.0}, "B": {"Vzz_1e21_V_per_m2": 0.04, "asymmetry": 0.0, "Vzz_axis": "along c", "isotope": "11B", "quadrupole_coupling_size_MHz": 0.04, "highest_NQR_line_MHz": 0.02}}}, "ground_state": {"method": "r²SCAN", "program": "dft", "energy_above_hull_meV_per_atom": 82, "magnetic_order": "none"}, "notes_on_the_results": {"notes": ["By Löwdin's projections, B's p orbital along the axis of Vzz holds 0.99 electrons, and the two across it 0.87 each on average. These counts move charge from anions to cations, so they compare only between sites with like neighbours, and to about 0.03 electron. In our tests an imbalance of under 0.2 electron followed the gradient poorly.", "At Ti and Ag, a coarser mesh of k-points may change the gradient by up to a quarter, or by 0.04 × 10²¹ V/m² where it is small."]}, "run_times": {"this_property": ["r²SCAN single point with electric field gradients (6 atoms, 5,488 k-points): 14 s on 16 vCPUs (Intel Xeon).", "r²SCAN single point with electric field gradients (6 atoms, 2,646 k-points): 20 s on 4 vCPUs (Intel Xeon).", "r²SCAN single point (6 atoms, 1,024 k-points): 11 s on 4 vCPUs (Intel Xeon).", "Together these used 5.8 vCPU-minutes."]}}